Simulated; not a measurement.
{"formula": "CuMg30ZnO32", "space_group": "P4/mmm", "property": "magnetic ground state among collinear orders", "method": {"name": "r²SCAN+U (U = 3 eV on Cu)", "program": "dft", "known_error": "It can choose the wrong order, or give one to a crystal that really has none, and on three antiferromagnets of divalent Cu in our tests, r²SCAN with a U made the strongest coupling 1.3 to 1.9 times the measured one. Its competing phases and elements may have used any of our builds. Put on one zero, their energies agreed within 0.13 meV per atom in nine of ten, but about one magnetic run in fifty ended in another state."}, "notes": ["The moments are spins alone, and a site's is that within a sphere whose radius is about 0.4 of its atom's shortest bond.", "A label such as O1 counts that element's sites, in the structure's order.", "In our tests on ten oxides and oxychlorides of divalent Cu, the gap in r²SCAN with a U missed measured ones by 0.4 eV on average, and was from 1.0 too narrow to 0.4 too wide."], "caution": "Some of these results are doubtful; see the notes after them.", "values": {"magnetic_order": "ferromagnetic", "kind_of_order_is_decided_in_this_method": false, "net_moment_μB_per_formula_unit": 1.0, "magnetisation_T": 0.02, "site_moments_μB": {"Cu": 0.71, "O1": 0.07}, "list_of_orders": [{"order": "spins opposed in all of the Cu–Cu pairs at 8.39 Å and none at 8.43 Å", "energy_meV_per_magnetic_atom": -0.7}, {"order": "spins opposed in all of the Cu–Cu pairs at 8.39 Å and half at 8.43 Å", "energy_meV_per_magnetic_atom": -0.7}, {"order": "spins opposed in all of the Cu–Cu pairs at 8.39 Å and all at 8.43 Å", "energy_meV_per_magnetic_atom": -0.7}, {"order": "spins opposed in none of the Cu–Cu pairs at 8.39 Å and half at 8.43 Å", "energy_meV_per_magnetic_atom": 0.0}, {"order": "parallel spins", "energy_meV_per_magnetic_atom": 0}]}, "structure": {"cell": {"a": 8.428, "c": 8.389}, "sites": [["Cu", "1a", 0, 0, 0], ["Mg", "1c", 0.5, 0.5, 0], ["Mg", "1d", 0.5, 0.5, 0.5], ["Mg", "2e", 0, 0.5, 0.5], ["Mg", "2f", 0, 0.5, 0], ["Mg", "4j", 0.2495, 0.2495, 0], ["Mg", "4k", 0.2498, 0.2498, 0.5], ["Mg", "8s", 0.2504, 0, 0.248], ["Mg", "8t", 0.25, 0.5, 0.2498], ["Zn", "1b", 0, 0, 0.5], ["O", "2g", 0, 0, 0.2396], ["O", "2h", 0.5, 0.5, 0.2505], ["O", "4i", 0, 0.5, 0.2514], ["O", "4l", 0.2573, 0, 0], ["O", "4m", 0.2499, 0, 0.5], ["O", "4n", 0.2508, 0.5, 0], ["O", "4o", 0.2498, 0.5, 0.5], ["O", "8r", 0.2494, 0.2494, 0.2502]], "relaxed_in": "r²SCAN+U (U = 3 eV on Cu)", "starting_structure": "a calculated one from the Materials Project"}, "ground_state": {"method": "r²SCAN+U", "program": "dft", "energy_above_hull_meV_per_atom": 9}, "notes_on_the_results": {"notes": ["By their coarse meshes of k-points, the list's energies can be several meV off.", "The magnetic order is undecided, since the lowest states are too close to rank with confidence. One of them has opposed spins and no net moment, and the values are for another. The spins lie 8.4 Å or more apart and hardly couple, so they would be paramagnetic at all but the lowest temperatures.", "No state is clearly lower than this one, of those found from seven collinear starts. The list's distances and energies, per Cu, are from rougher runs with fewer k-points, on the structure relaxed from parallel spins. With the full k-points, and relaxed only where that promised a gain, the best other state lies 0.7 meV per Cu lower. That is so slight that parallel spins are shown by convention. The gap depends on the order: in r²SCAN+U and on the same k-points, another state, with opposed spins and no net moment, has a gap that is 0.06 eV wider. The list leaves out further states, from 0.0 up.", "The electrons with a U may settle in several states, and this is the lowest that a search found in this cell."]}}